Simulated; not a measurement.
{"material": "amorphous Ge₁₈Ga₅Te₇₇", "nominal_atomic_percent": {"Ga": 5.0, "Ge": 18.0, "Te": 77.0}, "how_its_cells_were_made": "A learned potential (a NEP) cooled 6 melts of about 100 atoms (starting temperature 1200 K) at 0.7 K/ps, under 0.3 GPa, and another, PET-MAD, annealed them. VASP, in r²SCAN+rVV10 without spin, then relaxed each glass's atoms and volume at 0 K. The melts were cooled under a load, which was chosen to bring six trial glasses near their measured densities. So fast a quench leaves more disorder than a real glass has, and the composition may really crystallise or unmix.", "cell": "Number 5 of 6. One cell's values scatter about the glass's.", "atoms_in_the_cell": {"Ga": 4, "Ge": 18, "Te": 76}, "structure": {"method": "A learned potential's quench, last relaxed in r²SCAN+rVV10 by our DFT code.", "cubic_cell_side_angstrom": 15.024, "positions_angstrom": {"Ga": [[0.24, 8.97, 6.9], [7.41, 14.63, 8.46], [12.69, 11.28, 5.25], [11.0, 3.82, 12.18]], "Ge": [[5.73, 0.85, 5.43], [11.87, 7.6, 5.84], [8.6, 8.47, 2.82], [5.81, 7.66, 9.84], [8.14, 4.13, 14.73], [2.36, 12.19, 7.7], [13.1, 7.27, 12.27], [7.98, 0.66, 1.0], [4.54, 10.81, 14.13], [8.76, 11.52, 8.72], [4.14, 5.44, 11.97], [4.55, 9.53, 6.44], [14.38, 3.37, 12.43], [1.43, 13.34, 12.98], [6.63, 12.36, 1.64], [12.99, 8.12, 3.68], [13.34, 11.08, 12.35], [7.51, 3.47, 7.53]], "Te": [[10.82, 11.68, 12.75], [8.03, 2.14, 5.29], [14.82, 9.91, 4.39], [7.9, 10.25, 4.62], [8.57, 14.56, 13.7], [2.42, 7.86, 1.64], [11.86, 4.22, 4.34], [7.46, 8.67, 0.48], [11.07, 13.04, 8.85], [0.73, 4.73, 6.19], [1.14, 13.5, 0.58], [4.08, 3.63, 13.79], [0.48, 1.7, 10.64], [11.18, 7.64, 14.03], [1.0, 4.38, 14.22], [4.14, 2.51, 6.9], [6.4, 5.27, 10.69], [6.82, 9.32, 11.58], [12.97, 5.06, 10.79], [2.8, 0.56, 12.64], [5.49, 10.68, 3.3], [3.93, 7.82, 12.93], [5.52, 5.15, 6.84], [8.24, 5.92, 3.4], [4.42, 10.95, 8.75], [2.58, 7.69, 7.01], [14.27, 13.44, 11.59], [9.68, 2.27, 10.59], [0.8, 14.25, 5.04], [13.73, 6.88, 7.54], [2.21, 14.75, 8.27], [2.38, 2.94, 4.59], [11.71, 14.93, 4.51], [13.42, 13.47, 6.58], [14.07, 6.52, 1.97], [11.14, 12.04, 3.29], [9.66, 6.3, 6.0], [4.1, 6.97, 3.71], [9.36, 5.83, 12.92], [1.04, 1.62, 0.09], [13.63, 12.51, 1.09], [14.3, 9.87, 14.5], [11.33, 13.92, 14.33], [8.46, 11.22, 0.17], [11.4, 5.69, 1.97], [14.03, 3.11, 3.02], [13.21, 2.0, 9.0], [3.04, 8.02, 9.96], [9.64, 2.67, 1.29], [6.21, 1.87, 9.19], [5.48, 1.64, 1.19], [2.68, 11.23, 12.24], [2.86, 10.57, 1.27], [2.27, 5.29, 10.13], [13.29, 0.51, 2.34], [11.13, 9.36, 2.21], [4.39, 0.19, 3.27], [9.77, 0.02, 7.35], [4.32, 4.34, 2.87], [7.65, 13.14, 10.56], [5.88, 13.6, 6.59], [11.22, 9.89, 6.87], [6.65, 8.03, 7.4], [4.8, 13.34, 0.02], [8.1, 14.07, 3.03], [2.5, 12.1, 5.08], [12.98, 9.22, 10.5], [0.47, 7.65, 13.15], [0.1, 11.1, 8.46], [6.47, 5.67, 1.03], [9.84, 4.19, 8.54], [9.34, 9.45, 10.4], [12.42, 2.55, 13.93], [6.7, 2.62, 13.14], [4.09, 14.44, 10.3], [14.04, 2.51, 6.37]]}}, "density": {"method": "The volume that VASP's r²SCAN+rVV10 gave after the learned potential's quench.", "known_error": "It was about 4% under the measured density in 32 chalcogenide glasses and films.", "g_per_cm3": 5.53}, "thermal_conductivity": {"method": "Calculated by the harmonic theory of Allen and Feldman, in r²SCAN+rVV10 without spin, by our plane-wave PAW DFT code. That relaxed the cell's atoms again at its volume, to 0.003 eV/Å, and found its force constants by perturbation theory, at 420 eV and Γ. They were interpolated to 4×4×4 wavevectors. The long-ranged forces of the Born charges are left out in this cell, where the filled and empty levels at that k-point, which may be a defect's, lie within 0.5 eV, and the levels there are smeared by 0.05 eV. A mode's diffusivity sums its couplings to the others by the heat flux, and we gave that sum's delta function a Gaussian's standard deviation of 0.28 meV, which is four spacings of the lower half of the modes. The modes have Bose–Einstein statistics, and the structure is frozen at every temperature. Anharmonicity, the long free paths of sound waves, any electrons' heat and a film's interfaces are left out.", "known_error": "It usually reads low, and it failed its check on changes. For about 35 chalcogenide glasses and films at room temperature, it gave a median of about 0.75 of the measured value, and 0.6 to 1.15 for eight in ten. Most bulk selenides read about 0.7, as did Ge₂Sb₂Te₅, the best-measured film, while one laboratory's films and two Te-rich glasses mostly read high. It followed the changes among bulk Ge–Ga–Se glasses, but among like tellurides it did worse than assuming none. Other temperatures are unchecked, and many such glasses soften or crystallise below 600 K.", "at_300_k_w_per_m_k": 0.127, "along_x_y_and_z_at_300_k_w_per_m_k": [0.132, 0.144, 0.104], "by_temperature_w_per_m_k": {"100 K": 0.121, "150 K": 0.124, "200 K": 0.126, "250 K": 0.126, "300 K": 0.127, "400 K": 0.127, "500 K": 0.127, "600 K": 0.127}}, "run_times": ["r²SCAN+rVV10 relaxation, perturbation theory and Allen–Feldman sums in our DFT code (98 atoms): 4,367 s on 16 vCPUs (AMD EPYC)."]}